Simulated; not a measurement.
{"formula": "Hg3ZnS4", "space_group": "P-43m", "property": "point defect", "of": {"defect": "Hg vacancy"}, "method": {"name": "HSE06 supercell at one k-point, with the atoms held where r²SCAN+rVV10 left them after a search in PBEsol, and corrected for its size", "program": "VASP 6.6.1, with our DFT code for the band gap and the permittivities, and pydefect 0.10.1 for the correction", "known_error": "This sort of defect wasn't checked systematically, but donors' levels deeper than 0.1 eV were 0.3 eV from measured ones on average, and anion vacancies' 0.5 eV."}, "notes": ["Charges from +4 to −2 were calculated, in a supercell of 48 atoms whose images lie 10.0 Å apart. There, at one mean-value k-point, away from Γ, VASP relaxed 37 defect structures with PBEsol, and then, with r²SCAN+rVV10, the best at each charge that the defect held. A relaxation stops, often at its first step in the second functional, once it is predicted to gain under 4 meV more in the first or 8 meV in the second, and that gain is counted. One that runs out of steps may have up to 50 meV left. The size correction (after Kumagai and Oba) uses a static permittivity of 18.5, from our DFT code's perturbation theory with r²SCAN. That functional gives this crystal a direct gap of only 0.44 eV, so the permittivity is a rough one, from a coarse k-mesh that avoids the points of high symmetry.", "At a charge of 0 or above, the vacancy's holes can bond the anions around it in many ways. So further starting structures brought those anions together, or moved one towards the empty site. The most promising new structures, if any, were also relaxed in r²SCAN+rVV10, and count where it finds them clearly lower. A still lower one isn't ruled out.", "Only the nearest neighbours are listed, so longer bonds may be left out."], "caution": "Some of these results are doubtful; see the notes after them.", "values": {"host_band_gap_eV": 1.04, "stable_charges": [4, 2, -2], "further_charges_may_be_stable": true, "transition_levels": [{"charges": "+4/+2", "above_valence_band_eV": 0.42, "below_conduction_band_eV": 0.62}, {"charges": "+2/-2", "above_valence_band_eV": 0.65, "below_conduction_band_eV": 0.39}]}, "structure": {"cell": {"a": 5.757}, "sites": [["Hg", "3c", 0, 0.5, 0.5], ["Zn", "1a", 0, 0, 0], ["S", "4e", 0.2343, 0.2343, 0.2343]], "relaxed_in": "r²SCAN+rVV10", "starting_structure": "a calculated one from the Alexandria database"}, "ground_state": {"method": "r²SCAN+rVV10", "program": "our DFT code", "energy_above_hull_meV_per_atom": 42, "magnetic_order": "none"}, "notes_on_the_results": {"notes": ["VASP then ran HSE06 on seven of the defect's structures and on the perfect cell, with the atoms held. Those are the states that were stable in r²SCAN or might become so, and the hybrid hasn't tested any other charge. The valence-band top is the perfect cell's highest level, moved by r²SCAN's step from its k-point to the true top, and the gap of 1.0 eV is HSE06's by our DFT code. These values leave out spin–orbit coupling, which narrows the ground state's gap by 0.04 eV.", "As the Fermi level rises through the gap, the defect's charge goes from +4 to +2, then −2. (+4/+2) lies 0.42 eV above the valence-band top and 0.62 eV below the conduction-band bottom. It takes more than one electron at once (negative U), and there the charge +3 lies 0.29 eV higher. (+2/−2) lies 0.65 eV above the valence-band top and 0.39 eV below the conduction-band bottom. It takes more than one electron at once (negative U), and there the charge +1 lies 0.38 eV higher by a hydrogen-like estimate, 0 lies 0.03 eV higher and −1 lies 0.44 eV higher.", "Counting from the valence-band top, the study from r²SCAN+rVV10's energies, in the same gap, has (+4/+2) at 0.28 eV; (+2/−2) at 0.49 eV.", "At a charge of −2, its 4 nearest S (at first 2.55 Å away) move about 0.25 Å inwards. At a charge of +2, one S atom nearby moves 2.7 Å, into the empty site, and then has 2 S at 2.08 Å. At a charge of +4, one S atom nearby moves 2.2 Å, into the empty site, and then has 2 S at 1.98 to 2.12 Å, while one other S atom moves 2.0 Å towards the site, and 4 atoms have between them formed 3 S–S bonds of 1.98 to 2.12 Å.", "The study in r²SCAN has these doubts, which the hybrid hasn't tested. With the Fermi level at the valence-band top, Zn on Hg's site and a distant vacancy of Zn together cost 0.5 eV less, so there this vacancy may turn into such a pair.", "The remaining notes are on the crystal's structure and ground state.", "In r²SCAN+rVV10, a gap as narrow as this crystal's is often half the real one, or less."]}, "run_times": {"this_property": ["Our DFT code, r²SCAN single point, 2 runs (8 atoms): 4 s (54 k-points) and 6 s (256 k-points) on 4 vCPUs (AMD EPYC).", "Our DFT code, r²SCAN single point with band energies, 3 runs (8 atoms): from 5 s (128 k-points, bands at 2 k-points) to 12 s (128 k-points, bands at 48 k-points) on 4 vCPUs (AMD EPYC), summing to 25 s.", "Our DFT code, HSE06 single point with band energies (8 atoms, 5×5×5 k-mesh, bands at 2 k-points): 45 s on 16 vCPUs (AMD EPYC).", "Our DFT code, r²SCAN DFPT permittivity and Born charges with their ground state (8 atoms, 54 k-points): 1.7 min on 4 vCPUs (AMD EPYC).", "Our DFT code, r²SCAN DFPT Γ-point phonons with their ground state (8 atoms, 54 k-points): 9.4 min on 4 vCPUs (AMD EPYC).", "pydefect, finite-size charge corrections, 52 runs: 2 to 5 s each on 4 vCPUs, summing to 2.2 min.", "Its runs, timed or not, include those on the perfect crystal, and the semilocal search for the defect's structures."]}}